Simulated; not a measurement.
{"step": "CH2CN* → CH2* + CN*", "face": "NiSi₂(111)", "about": "Part of a network of reactions for the thermal atomic layer deposition of NiSi2 on itself. The slab was cut from the crystal at rev-vdW-DF2's lattice (a = 5.437 Å), and is 10.9 Å thick, with its lowest 50% of atoms held and Si outermost. In rev-vdW-DF2 it had the lowest surface energy of 18 endings of 9 low-index faces that aren't polar, each in its smallest cell, at chemical potentials midway between those of the film's equilibria with its two neighbouring solids. In rev-vdW-DF2's tests of this slab with Cl, CO and an adatom, a finer k-mesh than the energies' moved an energy of adsorption by up to 0.02 eV (2.5%), a wider cell (where the site was the same) by 0.009 eV (1.1%), and more held layers by 0.01 eV (1.2%), where the percentages are of those energies' mean size.", "method": "Plane-wave PAW DFT in our DFT code. rev-vdW-DF2 made the structures and vibrations, from starts that learned potentials proposed, and r²SCAN+rVV10, optB88-vdW and RPBE are single points on those structures. optB88-vdW is close kin to rev-vdW-DF2, so their agreement shows little, and RPBE has no dispersion, so it binds large fragments too weakly. A star marks what is adsorbed. Each fragment is alone in its cell on a clean face, where a film that grows is crowded and rough. Energies are electronic, with no zero-point energy unless they say so. The slab is Ni36Si72, with its lowest 54 atoms held, in a cell of 1.15 nm² by 27.5 Å, with a dipole correction. Its k-mesh is 2×2 shifted for structures and 3×3 shifted for energies, which are extrapolated from a Gaussian smearing of 0.2 eV. Each energy had a search for lower electronic states. rev-vdW-DF2's also tested for a magnet, and the other methods have spin only where it found one. Wavenumbers are with the slab held still, so by the reduced mass the stretch of a bond to one of its atoms is too low, by up to about half where that atom is much the lighter. Reactants and products are each at their lowest found, and apart, from runs that aren't among those timed here. Atoms count as bonded within 1.22 times the sum of their covalent radii plus 0.1 Å, and hollows of different stacking aren't told apart.", "search": "The learned potential PET-MAD began 18 scans and 40 guesses with the bonds half made, and refined the lowest, which it also tried at 24 other places. Another learned potential climbed from 32 copies of the lowest tops. DFT tried 3 of the lowest paths, and a lower one may exist. Moves between sites and conformers are taken to be faster than the step. One calculator jumped between all these structures, which is the likely cause of any warning on its trajectory's energy.", "known_errors": ["Against 15 barriers of small molecules on Ru, Rh, Ir and NiAl, derived from measurements (three are those of functionals that match molecular beams, one of them RPBE), the mean absolute error was 0.41 eV (46% of the mean size) in rev-vdW-DF2, 0.50 (55%) in r²SCAN+rVV10, 0.35 (39%) in optB88-vdW and 0.16 (18%) in RPBE. On average rev-vdW-DF2 put the 7 from the gas 0.56 eV (77%) too low, the 5 splittings on the surface 0.29 eV (31%) too low and the 3 recombinations 0.28 eV (22%) too high. In rev-vdW-DF2, 29 differences between them of over 0.2 eV (0.87 on average) were 58% off, and 86% had the right sign. So rev-vdW-DF2 missed our pass mark (0.2 eV and 25%, with differences under 50% off and 85% right in sign). RPBE met it. Trends between faces are barely tested. No measured case had a halogen, a precursor or a large ligand, or was on Mo or a silicide.", "A random 162 steps were searched again on PET-MAD alone, about three times as hard and from another seed. In rev-vdW-DF2 its top was over 0.1 eV lower (about 14% of a typical barrier) in 24, and that much higher in 11. Only 10 of the lower ones were converged saddles that lead to the products, and those were at most 0.5 eV lower.", "As a test of the program alone, VASP made r²SCAN+rVV10 single points on the same structures for 1099 steps of smaller fragments without spin. Its barriers differed from our DFT code's by a mean 0.004 eV (0.6% of their mean size), and by at most 0.03."], "outcome": "The top is a saddle that was converged on DFT's forces, with a negative curvature along its mode. DFT relaxations from its two sides gave the structures before and after it. Those could stop at 0.05 eV/Å, so either may be a shelf and no true minimum.", "top_above_the_reactants_eV": {"rev-vdW-DF2": 1.65, "r²SCAN+rVV10": 1.74, "optB88-vdW": 1.66, "RPBE": 1.85, "range": "0.20 eV, 12% of their mean size (0.09 eV without RPBE)"}, "reaction_energy_eV": {"rev-vdW-DF2": 0.68, "r²SCAN+rVV10": 0.68, "optB88-vdW": 0.61, "RPBE": 0.58, "range": "0.10 eV, 16% of their mean size (0.07 eV without RPBE)", "signs": "agree"}, "rates": {"about": "By transition-state theory, at kT/h over the highest in free energy of the top and the two sides, with no tunnelling, diffusion or count of equivalent paths. Where two fragments meet, a constant is per site, and is to be multiplied by both coverages. The adsorbate's atoms vibrate harmonically on a rigid slab, with imaginary modes and those under 50 cm⁻¹ raised to that, which understates the entropy of what is loosely bound.", "°C": [200, 300, 400], "forward": {"rev-vdW-DF2_zero_point_change_to_the_top_eV": -0.07, "rev-vdW-DF2_prefactor_over_the_top_at_300_°C_per_s": "2.2e+12", "log10_rate_constant_per_s": {"rev-vdW-DF2": [-4.5, -1.5, 0.6], "r²SCAN+rVV10": [-5.5, -2.3, -0.1], "optB88-vdW": [-4.6, -1.6, 0.5], "RPBE": [-6.6, -3.3, -0.9], "range": [2.1, 1.8, 1.5], "range_without_RPBE": [1.0, 0.8, 0.7]}}, "backward": {"rev-vdW-DF2_zero_point_change_to_the_top_eV": -0.01, "rev-vdW-DF2_prefactor_over_the_top_at_300_°C_per_s": "3.2e+11", "log10_rate_constant_per_s": {"rev-vdW-DF2": [1.3, 3.0, 4.3], "r²SCAN+rVV10": [0.3, 2.2, 3.6], "optB88-vdW": [0.5, 2.4, 3.7], "RPBE": [-1.9, 0.5, 2.1], "range": [3.2, 2.5, 2.2], "range_without_RPBE": [1.0, 0.8, 0.7]}}}, "in_rev-vdW-DF2": {"apart": {"CH2CN*": "C to 1 Si; N to 1 Si", "CH2*": "C to 1 Ni and 1 Si", "CN*": "C to 1 Si"}, "along_the_path": {"before": {"eV_against_the_top_on_the_structures_mesh": -1.37, "parting_C1–C4_Å": 1.51, "bonded": "C to 1 Si; C to 1 Ni and 1 Si; N to 1 Ni and 1 Si"}, "top": {"eV_against_the_top_on_the_structures_mesh": 0.0, "parting_C1–C4_Å": 2.45, "bonded": "C to 1 Ni and 1 Si; C to 1 Si; N to 1 Si"}, "after": {"eV_against_the_top_on_the_structures_mesh": -1.05, "parting_C1–C4_Å": 3.25, "bonded": "C to 1 Ni and 1 Si; C to 1 Si"}}, "at_the_top": {"bonds_to_the_slab_Å": {"C1–Si(s)": [1.79], "C1–Ni(s)": [2.21], "C4–Si(s)": [1.91], "N5–Si(s)": [1.93]}, "own_bonds_Å": {"C1–H2": 1.1, "C1–H3": 1.09, "C4–N5": 1.23}, "bader_charge_e": -2.09, "bader_charges_e": {"C1": -0.95, "H2": 0.04, "H3": 0.05, "C4": 0.2, "N5": -1.43}, "work_function_eV": {"clean": 4.74, "with_it": 4.78}, "d_band_centre_of_the_bonded_atoms_when_clean_eV": -2.67, "largest_move_of_a_slab_atom_Å": 0.21, "wavenumbers_cm-1": "102i 170 218 291 309 365 411 658 675 778 844 1322 1668 2985 3076", "structure_Å": "C1 0.00 0.00 1.25; H2 -0.56 -0.73 1.85; H3 0.32 0.87 1.84; C4 -2.27 0.92 1.31; N5 -2.08 2.07 1.67; Ni(s) -0.95 0.56 -0.66; Si(s) 1.04 -0.60 -0.07; Si(s) -3.02 -0.41 0.16; Si(s) -1.17 2.82 0.15"}}, "run_times": ["a search for a fragment's poses with the learned potential PET-MAD (113 atoms): 542 s on 16 vCPUs (AMD EPYC).", "a search for a step's saddles with the learned potential PET-MAD (113 atoms): 1,424 s on 16 vCPUs (AMD EPYC).", "rev-vdW-DF2 search for a saddle and its ends in our DFT code, with the learned potential PET-MAD choosing the steps, 2 runs (113 atoms): 559 to 2,886 s each on 16 vCPUs (AMD EPYC, Intel Xeon).", "rev-vdW-DF2 relaxation of a slab in our DFT code (108 atoms): 33 s on 16 vCPUs (AMD EPYC).", "rev-vdW-DF2 single point on a slab in our DFT code, with a search for lower electronic states, 3 runs (108 to 113 atoms): 26 to 943 s each on 16 vCPUs (AMD EPYC, Intel Xeon).", "r²SCAN+rVV10 single point on a slab in our DFT code, with a search for lower electronic states, 2 runs (108 to 113 atoms): 128 to 557 s each on 16 vCPUs (AMD EPYC, Intel Xeon).", "optB88-vdW single point on a slab in our DFT code, with a search for lower electronic states, 2 runs (108 to 113 atoms): 47 to 51 s each on 16 vCPUs (AMD EPYC).", "RPBE single point on a slab in our DFT code, with a search for lower electronic states, 2 runs (108 to 113 atoms): 45 to 77 s each on 16 vCPUs (AMD EPYC).", "searches for saddles and their ends with a learned potential, and not DFT (113 atoms): 21 s on one shared H100.", "rev-vdW-DF2 force constants of an adsorbate by finite differences in our DFT code (113 atoms): 478 s on 16 vCPUs (AMD EPYC)."]}